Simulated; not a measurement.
{"material": "Pb(111) on Ca-ended CaSnO₃(010) (orthorhombic perovskite structure)", "family": "metal films on oxides and halides", "design": {"metal": "Pb(111)", "substrate": "CaSnO3(010):Ca"}, "interface": "Pb(111) on Ca-ended CaSnO₃(010) (orthorhombic perovskite structure)", "metal_structure": "fcc", "model": "A clean film on a clean face, at 0 K. It is strained to a common cell with at least six of its atoms to a layer, and never to a smaller one or a multiple of that, even where the two lattices match, so it usually meets the face at many different sites. The work of adhesion is the work to part them, or twice the metal's surface energy if that is less. The contact angle follows from it by the Young–Dupré equation.", "method": "r²SCAN+rVV10 with PAW at 450 eV, in the DFT code. The learned potential PET-MAD searched for the face's reconstruction and the film's placing, and DFT relaxed the lowest that it found, with the ceramic's lower half held and the film's outer layers rigid. There is no dipole correction. Each material's crystal and surface energy, and an insulator's band edges, were calculated once beforehand, and aren't among this design's timed runs.", "check_against_measurements": {"summary": "The work of adhesion was compared with published wetting, mostly read at second hand (Harding 1970, Ogino 1973, Li 1992, Gladkikh 2015, and others). Nearly all is of liquid drops, whose works were divided by 0.78, the median ratio of the liquids' measured tensions to the calculated surface energies. On 46 pairs, changes were 0.73 J/m² off, against 0.84 for predicting none, but changes of substrate alone were no better than predicting none, and Fe, Co and Ni on silica came out about 1 J/m² too low. So the least change is supported only for a change of metal. A single contact angle, fitted to all pairs, does better, at 0.60. Pairs that reacted in the laboratory were left out, though some are allowed here, such as Ti on MgO. The angle was not scored, and the height and the barrier are unchecked. Three pairs that were found later, on Y₂O₃ and BaTiO₃, were missed by 0.4 to 0.6 J/m², and leave those figures nearly as they are. Only 16 of the listed crystals were compared, so the rest are unchecked, as are films of Sb, Bi and compounds.", "properties": {"work of adhesion": {"bar": "missed, with an error in a change of 0.73 J/m² where at most 0.45 was allowed, and 73% of signs right where 80% were needed", "least_change_taken_as_resolved": "0.8 J/m²"}}, "failed": {"a work of adhesion's change between two substrates": "an error in a change of 0.68 J/m², against a bar of 0.45 and 0.60 for predicting no change"}}, "warnings": ["This face's ending names its highest atoms, or an ionic crystal's highest cation, which needn't make up its whole outer plane.", "A barrier below about 1 eV may be no barrier at all, since r²SCAN's Fermi level stops near its own conduction edge, which lies up to 0.8 eV below HSE06's."], "work_of_adhesion_J_per_m2": 0.58, "work_to_part_J_per_m2": 0.58, "work_to_part_before_sides_relax_J_per_m2": 0.81, "work_to_part_by_PET_MAD_J_per_m2": 0.4, "given_back_as_sides_relax_J_per_m2": {"film": 0.19, "ceramic": 0.05}, "contact_angle_degrees": 76, "metal_surface_energy_J_per_m2": 0.47, "ceramic_surface_energy_mean_of_both_faces_J_per_m2": 1.57, "first_layer_above_highest_ceramic_atom_angstrom": 2.85, "first_layer_to_nearest_ceramic_atom": {"Pb–Ca": {"least_angstrom": 3.4, "mean_angstrom": 3.5, "film_atoms": 6, "film_atoms_near_the_least": 6, "near_means_within_angstrom": 0.35}, "Pb–O": {"least_angstrom": 2.43, "mean_angstrom": 3.28, "film_atoms": 6, "film_atoms_near_the_least": 2, "near_means_within_angstrom": 0.35}, "Pb–Sn": {"least_angstrom": 4.25, "mean_angstrom": 5.07, "film_atoms": 6, "film_atoms_near_the_least": 2, "near_means_within_angstrom": 0.35}}, "in_the_top_angstrom_of_a_cell_of_the_bare_face": "2 O and 2 Ca", "area_angstrom2": 62.3, "film_principal_strains": [0.0463, -0.0654], "angle_as_laid_between_film_shortest_in_plane_bond_and_face_shortest_repeat_degrees": 0.0, "k_mesh": [5, 3, 1], "electron_barrier_with_HSE06_edges_eV": 0.81, "ceramic_HSE06_gap_on_its_mesh_eV": 4.28, "barrier_range_over_the_middle_atoms_eV": 0.26, "barrier_definition": "The bulk's HSE06 conduction edge, lined up on the electrostatic potential at the slab's middle atoms, less the slab's r²SCAN+rVV10 Fermi level. The range is the span of those atoms' line-ups. That span is between single sites of a thin, relaxed slab, and isn't the mean's error. In 173 test designs the innermost atoms alone moved the mean by at most about 0.25 eV.", "bulk_HSE06_and_r2SCAN_edges_seconds_on_16_CPUs": 194, "crystals": ["CaSnO₃ is indexed in Pnma, with a = 5.670 Å, b = 7.870 Å, c = 5.498 Å, as DFT relaxed it. It started from the Crystallography Open Database's entry 9015404, which PET-MAD relaxed first."], "structure_relaxed_by_PET_MAD": {"cell_angstrom": [[0.0, 5.67, 0.0], [-10.995, 0.0, 0.0], [0.0, 0.0, 37.006]], "elements": ["Ca", "Ca", "Ca", "Ca", "O", "O", "O", "O", "O", "O", "O", "O", "Sn", "Sn", "Sn", "Sn", "O", "O", "O", "O", "Ca", "Ca", "Ca", "Ca", "O", "O", "O", "O", "O", "O", "O", "O", "Sn", "Sn", "Sn", "Sn", "O", "O", "O", "O", "Ca", "Ca", "Ca", "Ca", "O", "O", "O", "O", "O", "O", "O", "O", "Sn", "Sn", "Sn", "Sn", "O", "O", "O", "O", "Ca", "Ca", "Ca", "Ca", "O", "O", "O", "O", "O", "O", "O", "O", "Sn", "Sn", "Sn", "Sn", "O", "O", "O", "O", "Pb", "Pb", "Pb", "Pb", "Pb", "Pb", "Pb", "Pb", "Pb", "Pb", "Pb", "Pb", "Pb", "Pb", "Pb", "Pb", "Pb", "Pb", "Pb", "Pb", "Pb", "Pb", "Pb", "Pb"], "positions_angstrom": [[-2.79, 5.296, 19.573], [-8.062, 5.38, 19.523], [-5.456, 2.462, 19.572], [-0.188, 2.547, 19.526], [-2.368, 3.047, 19.71], [-7.661, 3.058, 19.762], [-0.586, 0.223, 19.762], [-5.881, 0.212, 19.712], [-3.779, 1.083, 18.092], [-9.348, 1.17, 18.296], [-4.468, 3.92, 18.093], [-9.894, 4.006, 18.296], [-2.762, 2.825, 17.722], [-8.268, 2.835, 17.768], [-5.486, 5.661, 17.722], [-10.976, 5.671, 17.767], [-1.68, 4.571, 17.356], [-7.234, 4.59, 17.364], [-1.013, 1.755, 17.365], [-6.567, 1.736, 17.36], [-2.692, 0.284, 15.74], [-8.169, 0.298, 15.708], [-0.079, 3.134, 15.71], [-5.557, 3.12, 15.741], [-3.29, 2.613, 15.752], [-8.82, 2.612, 15.796], [-4.958, 5.45, 15.752], [-10.422, 5.449, 15.795], [-1.092, 1.67, 14.225], [-6.596, 1.672, 14.233], [-1.65, 4.506, 14.232], [-7.155, 4.504, 14.225], [-5.503, -0.014, 13.763], [-11.0, -0.011, 13.779], [-2.744, 2.82, 13.762], [-8.242, 2.823, 13.778], [-4.421, 3.95, 13.379], [-9.926, 3.945, 13.398], [-3.825, 1.114, 13.378], [-9.316, 1.109, 13.397], [-2.827, 5.364, 11.799], [-8.324, 5.364, 11.799], [-5.42, 2.528, 11.799], [-10.917, 2.528, 11.799], [-2.176, 3.053, 11.799], [-7.674, 3.053, 11.799], [-0.573, 0.218, 11.799], [-6.07, 0.218, 11.799], [-3.844, 1.143, 10.271], [-9.342, 1.143, 10.271], [-4.403, 3.978, 10.271], [-9.901, 3.978, 10.271], [-2.749, 2.826, 9.84], [-8.247, 2.826, 9.84], [-5.498, 5.661, 9.84], [-0.001, 5.661, 9.84], [-1.65, 4.507, 9.361], [-7.147, 4.507, 9.361], [-1.101, 1.672, 9.36], [-6.598, 1.672, 9.36], [-2.634, 0.289, 7.794], [-8.132, 0.289, 7.794], [-0.117, 3.124, 7.794], [-5.614, 3.124, 7.794], [-3.335, 2.62, 7.878], [-8.832, 2.62, 7.878], [-4.914, 5.455, 7.878], [-10.412, 5.455, 7.878], [-1.174, 1.606, 6.255], [-6.672, 1.606, 6.255], [-1.578, 4.441, 6.255], [-7.075, 4.441, 6.255], [-5.401, 0.029, 5.933], [-10.898, 0.029, 5.933], [-2.848, 2.864, 5.933], [-8.346, 2.864, 5.933], [-4.482, 3.944, 5.5], [-9.98, 3.944, 5.5], [-3.767, 1.109, 5.5], [-9.265, 1.109, 5.5], [-3.186, 5.712, 23.013], [-1.382, 2.864, 22.812], [-6.811, 5.699, 22.781], [-5.015, 2.877, 23.005], [-10.736, 5.652, 21.942], [-8.49, 2.807, 21.947], [-3.156, 1.968, 25.703], [-1.266, 4.79, 25.622], [-6.956, 1.954, 25.605], [-5.075, 4.803, 25.701], [-10.479, 1.933, 25.461], [-8.735, 4.769, 25.429], [-3.189, 4.044, 28.646], [-1.357, 1.208, 28.646], [-6.854, 4.044, 28.646], [-5.022, 1.208, 28.646], [-10.52, 4.044, 28.646], [-8.687, 1.208, 28.646], [-3.189, 5.934, 31.506], [-1.357, 3.099, 31.506], [-6.854, 5.934, 31.506], [-5.022, 3.099, 31.506], [-10.52, 5.934, 31.506], [-8.687, 3.099, 31.506]]}, "structure_relaxed_by_DFT": {"cell_angstrom": [[0.0, 5.67, 0.0], [-10.995, 0.0, 0.0], [0.0, 0.0, 37.006]], "elements": ["Ca", "Ca", "Ca", "Ca", "O", "O", "O", "O", "O", "O", "O", "O", "Sn", "Sn", "Sn", "Sn", "O", "O", "O", "O", "Ca", "Ca", "Ca", "Ca", "O", "O", "O", "O", "O", "O", "O", "O", "Sn", "Sn", "Sn", "Sn", "O", "O", "O", "O", "Ca", "Ca", "Ca", "Ca", "O", "O", "O", "O", "O", "O", "O", "O", "Sn", "Sn", "Sn", "Sn", "O", "O", "O", "O", "Ca", "Ca", "Ca", "Ca", "O", "O", "O", "O", "O", "O", "O", "O", "Sn", "Sn", "Sn", "Sn", "O", "O", "O", "O", "Pb", "Pb", "Pb", "Pb", "Pb", "Pb", "Pb", "Pb", "Pb", "Pb", "Pb", "Pb", "Pb", "Pb", "Pb", "Pb", "Pb", "Pb", "Pb", "Pb", "Pb", "Pb", "Pb", "Pb"], "positions_angstrom": [[-2.78, 5.301, 19.578], [-8.07, 5.362, 19.524], [-5.465, 2.467, 19.576], [-0.174, 2.527, 19.526], [-2.349, 3.059, 19.666], [-7.666, 3.057, 19.716], [-0.578, 0.222, 19.717], [-5.897, 0.223, 19.667], [-3.769, 1.075, 18.062], [-9.332, 1.147, 18.234], [-4.476, 3.91, 18.06], [-9.908, 3.982, 18.234], [-2.76, 2.827, 17.704], [-8.261, 2.831, 17.751], [-5.484, 5.662, 17.704], [-10.979, 5.666, 17.751], [-1.662, 4.55, 17.292], [-7.218, 4.571, 17.317], [-1.026, 1.736, 17.317], [-6.582, 1.715, 17.293], [-2.676, 0.303, 15.746], [-8.161, 0.317, 15.723], [-0.084, 3.152, 15.723], [-5.568, 3.138, 15.746], [-3.304, 2.615, 15.73], [-8.827, 2.616, 15.768], [-4.942, 5.45, 15.73], [-10.413, 5.451, 15.768], [-1.083, 1.691, 14.203], [-6.588, 1.692, 14.206], [-1.658, 4.527, 14.206], [-7.163, 4.526, 14.204], [-5.499, -0.004, 13.764], [-10.993, 0.0, 13.781], [-2.747, 2.832, 13.764], [-8.247, 2.836, 13.781], [-4.413, 3.969, 13.344], [-9.918, 3.965, 13.362], [-3.832, 1.134, 13.344], [-9.323, 1.13, 13.362], [-2.827, 5.364, 11.799], [-8.324, 5.364, 11.799], [-5.42, 2.528, 11.799], [-10.917, 2.528, 11.799], [-2.176, 3.053, 11.799], [-7.674, 3.053, 11.799], [-0.573, 0.218, 11.799], [-6.07, 0.218, 11.799], [-3.844, 1.143, 10.271], [-9.342, 1.143, 10.271], [-4.403, 3.978, 10.271], [-9.901, 3.978, 10.271], [-2.749, 2.826, 9.84], [-8.247, 2.826, 9.84], [-5.498, 5.661, 9.84], [-0.001, 5.661, 9.84], [-1.65, 4.507, 9.361], [-7.147, 4.507, 9.361], [-1.101, 1.672, 9.36], [-6.598, 1.672, 9.36], [-2.634, 0.289, 7.794], [-8.132, 0.289, 7.794], [-0.117, 3.124, 7.794], [-5.614, 3.124, 7.794], [-3.335, 2.62, 7.878], [-8.832, 2.62, 7.878], [-4.914, 5.455, 7.878], [-10.412, 5.455, 7.878], [-1.174, 1.606, 6.255], [-6.672, 1.606, 6.255], [-1.578, 4.441, 6.255], [-7.075, 4.441, 6.255], [-5.401, 0.029, 5.933], [-10.898, 0.029, 5.933], [-2.848, 2.864, 5.933], [-8.346, 2.864, 5.933], [-4.482, 3.944, 5.5], [-9.98, 3.944, 5.5], [-3.767, 1.109, 5.5], [-9.265, 1.109, 5.5], [-3.174, 5.662, 22.94], [-1.402, 2.797, 22.787], [-6.81, 5.631, 22.773], [-5.04, 2.827, 22.938], [-10.758, 5.616, 21.991], [-8.467, 2.782, 21.996], [-3.128, 1.93, 25.611], [-1.265, 4.782, 25.536], [-6.948, 1.945, 25.53], [-5.092, 4.765, 25.609], [-10.478, 1.956, 25.442], [-8.727, 4.791, 25.441], [-3.192, 4.058, 28.486], [-1.359, 1.222, 28.486], [-6.856, 4.058, 28.486], [-5.024, 1.222, 28.486], [-10.522, 4.058, 28.486], [-8.689, 1.222, 28.486], [-3.192, 5.948, 31.346], [-1.359, 3.113, 31.346], [-6.857, 5.948, 31.346], [-5.024, 3.113, 31.346], [-10.522, 5.948, 31.346], [-8.689, 3.113, 31.346]]}, "run_times": ["search of a film's placings with PET-MAD (104 atoms): 102 s on 16 vCPUs (AMD EPYC).", "r²SCAN+rVV10 relaxation of a slab, 5 runs (24 to 104 atoms): 49 to 378 s each on 16 vCPUs (AMD EPYC, Intel Xeon).", "r²SCAN+rVV10 levels of a slab (104 atoms): 140 s on 16 vCPUs (Intel Xeon)."]}